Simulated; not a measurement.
{"formula": "Zr3RuCu2", "space_group": "P-3m1", "property": "optical response and colour of a metal", "method": {"name": "r²SCAN", "program": "dft", "known_error": "In our tests on 21 metals, its reflectance near 633 nm missed the measured one by 4 percentage points in the median, but by 19 to 28 in copper, TiN and AuAl₂, and in an earlier test by 38 in VN."}, "notes": ["The spectrum is that of independent particles, without local fields or spin–orbit coupling. The free electrons' damping isn't calculated, but taken as 0.1 eV. The transitions between bands are smeared by 0.1 eV, and their lifetimes, which would smooth peaks and dips, are left out.", "A reflectance is a flat surface's at normal incidence, and the colour is that of its mirror reflection in daylight. They and ε are means over polarisations. The film is free-standing and has that mean ε, and the sunlight is AM1.5G. The sphere is far smaller than the wavelength, and a value for a range is a mean over photon energy.", "r²SCAN puts the filled d bands of Cu too high, so any transitions from them begin too low, in a true metal by some tenths of an eV.", "The lowest plasmon is taken as the first energy at which ε₁ rises through zero with an ε₂ under 2, or under 5 if that zero is sharp. The strongest peak of energy loss can lie far higher. Over 8 eV ε₁ often grazes zero, so the plasmon can be many eV wide, and another zero could have counted. Its energy hasn't been tested against measurement."], "structure": {"cell": {"a": 4.6, "c": 5.673}, "sites": [["Zr", "1a", 0, 0, 0], ["Zr", "2d", "1/3", "2/3", 0.337], ["Ru", "1b", 0, 0, 0.5], ["Cu", "2d", "1/3", "2/3", 0.8455]], "relaxed_in": "r²SCAN", "starting_structure": "a calculated one from the Alexandria database"}, "values": {"unscreened_plasma_energy_of_free_electrons_eV": 4.09, "least_unscreened_plasma_energy_over_polarisations_eV": 3.98, "polarisation_of_plasmon_and_onset": "none, as they are those of the mean ε", "lowest_plasmon_eV": 13.52, "interband_onset_eV": null, "reflectance_percent": {"450 nm": 48, "550 nm": 51, "633 nm": 58, "650 nm": 60}, "permittivity_at_633_nm": {"ε1": -5.0, "ε2": 18}, "interband_ε2": {"0.5 eV": 82, "0.75 eV": 51, "1 eV": 35, "1.25 eV": 33, "1.5 eV": 30, "2 eV": 17, "3 eV": 11, "5 eV": 11}, "plasmonic_quality_−ε1/ε2_at_633_nm": 0.27, "colour_CIELAB": {"L*": 78, "a*": 2, "b*": 5, "C*": 5}, "sunlight_absorbed_by_an_opaque_piece_percent": 40, "daylight_through_a_10_nm_film_percent": 27, "width_of_hyperbolic_range_eV": 0.0, "absorption_of_a_small_sphere_in_water_um2_per_um3": {"400 to 700 nm": 17, "700 to 1350 nm": 4.7}, "mean_interband_ε2_from_800_to_2500_nm": 43}, "ground_state": {"method": "r²SCAN", "program": "dft", "energy_above_hull_meV_per_atom": 38, "magnetic_order": "none"}, "notes_on_the_results": {"notes": ["The free electrons' plasma energy is 4.09 eV (4.0 across c and 4.3 along c). The mean ε₁ first rises through zero at 2.87 eV, but with an ε₂ of 12 that is too damped to count as a plasmon. The lowest zero that is sharp, or has little loss, is the plasmon at 13.52 eV.", "Up to 8 eV, the mean ε₂ of the transitions between bands has a local peak of 15 at 4.6 eV. It is already over 1 at 0.3 eV, the lowest energy that is looked at, so no onset is given. A clear window, in which it stays under 1 just above the plasmon, is looked for only where the plasmon lies under 5 eV.", "The absorption of a small sphere of it in water has no strong, clear peak between 0.5 and 5 eV, but rises to 48 μm² per μm³ by 5 eV. The sphere's plasmon needs ε₁ near −3.5 and a small ε₂.", "From 2.59 eV to 3.05 eV, ε₁ is negative for one polarisation and positive for another, and that is the widest of several such stretches. But to count as hyperbolic it has to be larger in size than ε₂ in both, and no such range is 0.05 eV wide. Within that stretch it comes nearest at 2.76 eV, where ε is −2.2 + 13i across c and 1.9 + 12i along c."]}, "run_times": {"this_property": ["r²SCAN single point with independent-particle optics (6 atoms, 800 k-points, 98 bands, k·p interpolation between the k-points): 49 s on 4 vCPUs (AMD EPYC)."]}}